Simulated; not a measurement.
{"series": "Binding of C₂H₂N₃⁻, to give M(III) with 1 × 1,2,4-triazole, at a net charge of +2", "what_changes": "the element M", "about": "These values are gathered from the members' own records, and the series may have further members that aren't given here. A pair of members is compared in the methods that have both. The methods disagree on it if two put it in opposite orders, each by more than any stated margin, and it's otherwise too close to tell if one is within that margin. Signs are counted likewise. A percentage is null where the mean size is within the margin. Agreement between methods doesn't show that they're right.", "quantities": [{"quantity": "log₁₀ K of binding, with 12 outer waters", "methods_and_checks": ["Single points in def2-TZVPD and SMD water, with any CCSD(T) in a local approximation (DLPNO) and near its basis limit, on B3LYP-D4's structures and vibrations of the lowest forms that a learned potential proposed, at 25 °C. Any CCSD(T) has ωB97M-V's outer waters. All methods share their arrangements, which scatter by about 6 kJ/mol a solute, so small differences between members may be chance. Against 553 binding constants that were measured, or follow from measured constants, ωB97M-V's values with 12 outer waters were 2.5 powers of ten off on average (50% of their mean size), with a mean error of +1.8. The other methods' average misses were: PBE0-D3(BJ) 3.3, r²SCAN-D4 2.9, CCSD(T) 2.5 (on 131). Between like-charged cases that differ only in the ion or the ligand, the 2741 changes were off by 67% of their measured mean size, and 92% of the 1754 of a power of ten or more had the right sign. Within one oxidation state, the 2708 changes were off by 67% of their measured mean size, and 92% of the 1736 of a power of ten or more had the right sign. The check of ωB97M-V, whose marks were 2 powers of ten, 50% and 85%, was missed."], "members": [{"member": "Cr", "note": "[Cr(H₂O)₆]³⁺ + C₂H₂N₃⁻ ⇌ [Cr(C₂H₃N₃)(OH)(H₂O)₄]²⁺ + H₂O.", "ωB97M-V": 8.2, "PBE0-D3(BJ)": 8.1, "r²SCAN-D4": 7.9}, {"member": "Fe", "note": "[Fe(H₂O)₆]³⁺ + C₂H₂N₃⁻ ⇌ [Fe(C₂H₃N₃)(OH)(H₂O)₄]²⁺ + H₂O.", "ωB97M-V": 8.3, "PBE0-D3(BJ)": 8.1, "r²SCAN-D4": 8.2}, {"member": "Co", "note": "[Co(H₂O)₆]³⁺ + C₂H₂N₃⁻ ⇌ [Co(C₂H₃N₃)(OH)(H₂O)₄]²⁺ + H₂O.", "ωB97M-V": 12.3, "PBE0-D3(BJ)": 13.7, "r²SCAN-D4": 13.6, "CCSD(T)": 14.9}, {"member": "Ga", "note": "[Ga(H₂O)₆]³⁺ + C₂H₂N₃⁻ ⇌ [Ga(C₂H₃N₃)(OH)(H₂O)₄]²⁺ + H₂O.", "ωB97M-V": 8.5, "PBE0-D3(BJ)": 8.8, "r²SCAN-D4": 8.2, "CCSD(T)": 9.1}, {"member": "Ru", "note": "[Ru(H₂O)₆]³⁺ + C₂H₂N₃⁻ ⇌ [Ru(C₂H₃N₃)(OH)(H₂O)₄]²⁺ + H₂O.", "ωB97M-V": 17.6, "PBE0-D3(BJ)": 18.4, "r²SCAN-D4": 19.6}, {"member": "Rh", "note": "[Rh(H₂O)₆]³⁺ + C₂H₂N₃⁻ ⇌ [Rh(C₂H₃N₃)(OH)(H₂O)₄]²⁺ + H₂O.", "ωB97M-V": 16.5, "PBE0-D3(BJ)": 17.6, "r²SCAN-D4": 17.8, "CCSD(T)": 18.9}, {"member": "In", "note": "[In(H₂O)₆]³⁺ + C₂H₂N₃⁻ ⇌ [In(C₂H₃N₃)(OH)(H₂O)₄]²⁺ + H₂O.", "ωB97M-V": 8.0, "PBE0-D3(BJ)": 7.4, "r²SCAN-D4": 6.9, "CCSD(T)": 8.3}, {"member": "Ir", "note": "[Ir(H₂O)₆]³⁺ + C₂H₂N₃⁻ ⇌ [Ir(C₂H₃N₃)(OH)(H₂O)₄]²⁺ + H₂O.", "ωB97M-V": 17.9, "PBE0-D3(BJ)": 19.7, "r²SCAN-D4": 20.2, "CCSD(T)": 19.6}, {"member": "Au", "note": "[Au(H₂O)₄]³⁺ + C₂H₂N₃⁻ ⇌ [Au(C₂H₃N₃)(OH)(H₂O)₂]²⁺ + H₂O.", "ωB97M-V": 21.3, "PBE0-D3(BJ)": 20.4, "r²SCAN-D4": 19.2, "CCSD(T)": 23.8}, {"member": "Bi", "note": "[Bi(H₂O)₈]³⁺ + C₂H₂N₃⁻ ⇌ [Bi(C₂H₃N₃)(OH)(H₂O)₆]²⁺ + H₂O.", "ωB97M-V": 10.0, "PBE0-D3(BJ)": 9.9, "r²SCAN-D4": 9.4}], "agreement": {"margin": 0.5, "all methods": {"on_each_member's_sign": {"agree": 10, "disagree": 0}, "on_each_pair's_order": {"agree": 36, "disagree": 1, "too_close_to_tell": 8}}, "PBE0-D3(BJ) against ωB97M-V": {"on_each_member's_sign": {"agree": 10, "disagree": 0}, "on_each_pair's_order": {"agree": 38, "disagree": 0, "too_close_to_tell": 7}, "mean_difference": 0.35, "mean_absolute_difference_as_percent_of_the_mean_size": 5.7, "mean_absolute_difference_in_changes_between_members_as_percent_of_their_mean_size": 18.4}, "r²SCAN-D4 against ωB97M-V": {"on_each_member's_sign": {"agree": 10, "disagree": 0}, "on_each_pair's_order": {"agree": 36, "disagree": 1, "too_close_to_tell": 8}, "mean_difference": 0.24, "mean_absolute_difference_as_percent_of_the_mean_size": 8.9, "mean_absolute_difference_in_changes_between_members_as_percent_of_their_mean_size": 29.1}, "CCSD(T) against ωB97M-V": {"on_each_member's_sign": {"agree": 6, "disagree": 0}, "on_each_pair's_order": {"agree": 14, "disagree": 0, "too_close_to_tell": 1}, "mean_difference": 1.68, "mean_absolute_difference_as_percent_of_the_mean_size": 12.0, "mean_absolute_difference_in_changes_between_members_as_percent_of_their_mean_size": 18.1}}}, {"quantity": "log₁₀ K of binding, with no outer waters", "methods_and_checks": ["Single points in def2-TZVPD and SMD water, with any CCSD(T) in a local approximation (DLPNO) and near its basis limit, on B3LYP-D4's structures and vibrations of the lowest forms that a learned potential proposed, at 25 °C. Each species' form was chosen by ωB97M-V, allowing for outer waters, and so needn't be its lowest without them, or in another method. Against 553 binding constants that were measured, or follow from measured constants, ωB97M-V's values with no outer waters were 9.3 powers of ten off on average (185% of their mean size), with a mean error of +9.3. The other methods' average misses were: PBE0-D3(BJ) 10.0, r²SCAN-D4 10.1, LC-ωPBE-D3(BJ) 10.4, CCSD(T) 9.1 (on 188). Between like-charged cases that differ only in the ion or the ligand, the 2741 changes were off by 121% of their measured mean size, and 93% of the 1754 of a power of ten or more had the right sign. Within one oxidation state, the 2708 changes were off by 120% of their measured mean size, and 93% of the 1736 of a power of ten or more had the right sign. The check of ωB97M-V, whose marks were 2 powers of ten, 50% and 85%, was missed."], "members": [{"member": "Cr", "note": "[Cr(H₂O)₆]³⁺ + C₂H₂N₃⁻ ⇌ [Cr(C₂H₃N₃)(OH)(H₂O)₄]²⁺ + H₂O.", "ωB97M-V": 21.2, "PBE0-D3(BJ)": 22.5, "r²SCAN-D4": 22.6, "LC-ωPBE-D3(BJ)": 23.5}, {"member": "Fe", "note": "[Fe(H₂O)₆]³⁺ + C₂H₂N₃⁻ ⇌ [Fe(C₂H₃N₃)(OH)(H₂O)₄]²⁺ + H₂O.", "ωB97M-V": 23.1, "PBE0-D3(BJ)": 24.4, "r²SCAN-D4": 24.6, "LC-ωPBE-D3(BJ)": 25.9}, {"member": "Co", "note": "[Co(H₂O)₆]³⁺ + C₂H₂N₃⁻ ⇌ [Co(C₂H₃N₃)(OH)(H₂O)₄]²⁺ + H₂O.", "ωB97M-V": 26.4, "PBE0-D3(BJ)": 28.2, "r²SCAN-D4": 28.5, "LC-ωPBE-D3(BJ)": 29.9, "CCSD(T)": 29.1}, {"member": "Ga", "note": "[Ga(H₂O)₆]³⁺ + C₂H₂N₃⁻ ⇌ [Ga(C₂H₃N₃)(OH)(H₂O)₄]²⁺ + H₂O.", "ωB97M-V": 19.6, "PBE0-D3(BJ)": 20.6, "r²SCAN-D4": 20.0, "LC-ωPBE-D3(BJ)": 21.5, "CCSD(T)": 20.1}, {"member": "Ru", "note": "[Ru(H₂O)₆]³⁺ + C₂H₂N₃⁻ ⇌ [Ru(C₂H₃N₃)(OH)(H₂O)₄]²⁺ + H₂O.", "ωB97M-V": 28.8, "PBE0-D3(BJ)": 31.5, "r²SCAN-D4": 32.4, "LC-ωPBE-D3(BJ)": 30.8}, {"member": "Rh", "note": "[Rh(H₂O)₆]³⁺ + C₂H₂N₃⁻ ⇌ [Rh(C₂H₃N₃)(OH)(H₂O)₄]²⁺ + H₂O.", "ωB97M-V": 27.8, "PBE0-D3(BJ)": 30.0, "r²SCAN-D4": 30.3, "LC-ωPBE-D3(BJ)": 30.2, "CCSD(T)": 30.1}, {"member": "In", "note": "[In(H₂O)₆]³⁺ + C₂H₂N₃⁻ ⇌ [In(C₂H₃N₃)(OH)(H₂O)₄]²⁺ + H₂O.", "ωB97M-V": 16.5, "PBE0-D3(BJ)": 17.6, "r²SCAN-D4": 17.1, "LC-ωPBE-D3(BJ)": 18.3, "CCSD(T)": 16.7}, {"member": "Ir", "note": "[Ir(H₂O)₆]³⁺ + C₂H₂N₃⁻ ⇌ [Ir(C₂H₃N₃)(OH)(H₂O)₄]²⁺ + H₂O.", "ωB97M-V": 27.5, "PBE0-D3(BJ)": 30.2, "r²SCAN-D4": 30.7, "LC-ωPBE-D3(BJ)": 29.8, "CCSD(T)": 29.3}, {"member": "Au", "note": "[Au(H₂O)₄]³⁺ + C₂H₂N₃⁻ ⇌ [Au(C₂H₃N₃)(OH)(H₂O)₂]²⁺ + H₂O.", "ωB97M-V": 46.4, "PBE0-D3(BJ)": 48.7, "r²SCAN-D4": 48.0, "LC-ωPBE-D3(BJ)": 48.8, "CCSD(T)": 49.0}, {"member": "Bi", "note": "[Bi(H₂O)₈]³⁺ + C₂H₂N₃⁻ ⇌ [Bi(C₂H₃N₃)(OH)(H₂O)₄]²⁺ + 3 H₂O.", "ωB97M-V": 15.9, "PBE0-D3(BJ)": 17.3, "r²SCAN-D4": 15.7, "LC-ωPBE-D3(BJ)": 18.8, "CCSD(T)": 18.3}], "agreement": {"margin": 0.5, "all methods": {"on_each_member's_sign": {"agree": 10, "disagree": 0}, "on_each_pair's_order": {"agree": 41, "disagree": 1, "too_close_to_tell": 3}}, "PBE0-D3(BJ) against ωB97M-V": {"on_each_member's_sign": {"agree": 10, "disagree": 0}, "on_each_pair's_order": {"agree": 43, "disagree": 0, "too_close_to_tell": 2}, "mean_difference": 1.78, "mean_absolute_difference_as_percent_of_the_mean_size": 7.0, "mean_absolute_difference_in_changes_between_members_as_percent_of_their_mean_size": 8.2}, "r²SCAN-D4 against ωB97M-V": {"on_each_member's_sign": {"agree": 10, "disagree": 0}, "on_each_pair's_order": {"agree": 44, "disagree": 0, "too_close_to_tell": 1}, "mean_difference": 1.67, "mean_absolute_difference_as_percent_of_the_mean_size": 6.8, "mean_absolute_difference_in_changes_between_members_as_percent_of_their_mean_size": 15.5}, "LC-ωPBE-D3(BJ) against ωB97M-V": {"on_each_member's_sign": {"agree": 10, "disagree": 0}, "on_each_pair's_order": {"agree": 41, "disagree": 0, "too_close_to_tell": 4}, "mean_difference": 2.43, "mean_absolute_difference_as_percent_of_the_mean_size": 9.6, "mean_absolute_difference_in_changes_between_members_as_percent_of_their_mean_size": 6.3}, "CCSD(T) against ωB97M-V": {"on_each_member's_sign": {"agree": 7, "disagree": 0}, "on_each_pair's_order": {"agree": 18, "disagree": 1, "too_close_to_tell": 2}, "mean_difference": 1.79, "mean_absolute_difference_as_percent_of_the_mean_size": 6.9, "mean_absolute_difference_in_changes_between_members_as_percent_of_their_mean_size": 10.1}}}, {"quantity": "the product's shortest bond from the centre to that ligand, in Å", "methods_and_checks": ["B3LYP-D4 in C-PCM water, with no outer waters. Each species' form was chosen by ωB97M-V, allowing for outer waters, and so needn't be its lowest without them, or in another method."], "members": [{"member": "Cr", "note": "In [Cr(C₂H₃N₃)(OH)(H₂O)₄]²⁺.", "B3LYP-D4": 2.043}, {"member": "Fe", "note": "In [Fe(C₂H₃N₃)(OH)(H₂O)₄]²⁺.", "B3LYP-D4": 2.098}, {"member": "Co", "note": "In [Co(C₂H₃N₃)(OH)(H₂O)₄]²⁺.", "B3LYP-D4": 1.905}, {"member": "Ga", "note": "In [Ga(C₂H₃N₃)(OH)(H₂O)₄]²⁺.", "B3LYP-D4": 2.038}, {"member": "Ru", "note": "In [Ru(C₂H₃N₃)(OH)(H₂O)₄]²⁺.", "B3LYP-D4": 2.029}, {"member": "Rh", "note": "In [Rh(C₂H₃N₃)(OH)(H₂O)₄]²⁺.", "B3LYP-D4": 1.991}, {"member": "In", "note": "In [In(C₂H₃N₃)(OH)(H₂O)₄]²⁺.", "B3LYP-D4": 2.231}, {"member": "Ir", "note": "In [Ir(C₂H₃N₃)(OH)(H₂O)₄]²⁺.", "B3LYP-D4": 2.001}, {"member": "Au", "note": "In [Au(C₂H₃N₃)(OH)(H₂O)₂]²⁺.", "B3LYP-D4": 1.986}, {"member": "Bi", "note": "In [Bi(C₂H₃N₃)(OH)(H₂O)₄]²⁺.", "B3LYP-D4": 2.52}]}]}